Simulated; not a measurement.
{"formula": "ZrFeIr", "space_group": "Imma", "property": "Mössbauer parameters", "of": {"nucleus": "193Ir"}, "method": {"name": "r²SCAN", "program": "dft", "known_error": "These runs use the DFT code's usual PAW data, as the ground state did."}, "notes": ["The hyperfine field rests on the calculated magnetic order, leaves out its orbital and dipolar parts, which can be as large, and isn't given as a value. It has hardly been tested at this nucleus, and may be several times off.", "Spin–orbit coupling is left out, which can move the gradients at and beside Ir. In our tests it moved some heavy elements' by next to nothing, and Bi's in Bi₂Se₃ by over half.", "The gradients are those of the magnetic state, whose order, uneven filling of the orbitals or slight distortion can give a site a gradient or an asymmetry that the structure's symmetry forbids.", "A range runs over a site's atoms, which the magnetic state makes differ.", "The remaining notes are on the crystal's structure and ground state.", "r²SCAN puts the magnetic metals Cr, Fe and Co too low in energy beside many of their compounds, so one that has been made can seem unstable, most of all where that element is among its competing phases.", "r²SCAN can give a metal moments that are too large, or that the real one lacks, and can choose the wrong order."], "caution": "The crystal's structure or ground state is in some doubt; see the notes after the results.", "structure": {"cell": {"a": 4.912, "b": 5.39, "c": 7.196}, "sites": [["Zr", "4e", 0, 0.25, 0.622], ["Fe", "4c", 0.25, 0.25, 0.25], ["Ir", "4a", 0, 0, 0]], "relaxed_in": "r²SCAN", "starting_structure": "a calculated one from the Open Quantum Materials Database"}, "values": {"sites": {"Ir": {"isomer_shift_mm_per_s": {"from": 1.38, "to": 1.43}, "quadrupole_splitting_mm_per_s": {"from": -3.29, "to": -2.78}, "Vzz_1e21_V_per_m2": {"from": -21.2, "to": -17.8}, "asymmetry": {"from": 0.23, "to": 0.27}, "contact_hyperfine_field_T": null}}}, "ground_state": {"method": "r²SCAN", "program": "dft", "energy_above_hull_meV_per_atom": 22, "magnetic_order": "antiferromagnetic"}, "notes_on_the_results": {"notes": ["The parameters are for atoms at rest. Velocities are for the γ ray of 73 keV. The splitting has the sign of eQVzz, for the ground level's tabulated quadrupole moment Q of +751 mb (Stone, IAEA, INDC(NDS)-0833, 2021).", "At Ir the calculation gives a contact hyperfine field of size 0.0 to 25.9 T.", "By Löwdin's projections in the DFT code, Ir's d orbitals hold 7.99 electrons, and dxy + dx²−y² − (dxz + dyz)/2 − dz² is +0.08, with z along the axis of Vzz. These counts move charge from anions to cations, so they compare only between sites with like neighbours, and to about 0.03 electron. A positive imbalance makes Vzz more positive, but uneven p orbitals, which aren't counted, often outweigh it.", "The isomer shift is against Ir metal, from the density at the nucleus by a straight line that is fitted to the measured shifts of 7 sites. So few sites make the known error itself unsure, and five of them are complex ions, which we calculated in salts of our own choice.", "The remaining notes are on the crystal's structure and ground state.", "In its magnetic order, a distortion strains the crystal by up to 0.3%, which is averaged out in the structure that is given."]}, "run_times": {"this_property": ["r²SCAN single point with electric field gradients (12 atoms, 980 k-points, spin-polarised): 3.3 min on 16 vCPUs (Intel Xeon).", "r²SCAN single point with electric field gradients on a coarser k-mesh as a check (12 atoms, 500 k-points, spin-polarised): 2.0 min on 16 vCPUs (Intel Xeon).", "r²SCAN single point (12 atoms, 500 k-points, spin-polarised): 48 s on 16 vCPUs (AMD EPYC).", "Together these used 99 vCPU-minutes."]}}